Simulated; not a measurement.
{"formula": "AlAs", "crystal": "AlAs", "space_group": "F-43m", "property": "how much a point defect lowers the lattice thermal conductivity", "of": {"defect": "S on As's site", "site": "4c (0.25, 0.25, 0.25)", "charge": 1, "unpaired_electrons": 0, "guest's_distance_from_that_site_in_r²SCAN_Å": 0.0, "masses_amu": {"S": 32.1, "As": 74.9}, "1e20_per_cm3_as_percent_of_the_atoms": 0.23}, "series": ["Defects on As's site in AlAs, at a charge of +1, as scatterers of heat", "S on As's site in AlAs, at each charge, as a scatterer of heat", "S on As's site in different crystals, at a charge of +1, as a scatterer of heat"], "method": {"programs": "VASP 6.6.1 for the forces, phono3py 4.13 for three-phonon scattering and the Boltzmann equation, FourPhonon 1.3 for four-phonon scattering, and our own scripts for the sum over the three lowest branches, isotope scattering (by Tamura's formula), relaxations, force constants and T-matrix", "steps": ["The defect's spin and starting structure were taken from a separate search of ours in VASP, among several structures. By that search's energies in r²SCAN, set against HSE06's band edges, this is its stable charge for Fermi levels from 0 to 2.05 eV above the valence-band top, in a gap of 2.09 eV.", "It was relaxed in r²SCAN in supercells of 64 and 216 sites, and from r²SCAN's structure in HSE06 and in PBEsol in 64, each at that method's own lattice constants, in a uniform background charge. Since one k-point can distort a defect in the small supercell, r²SCAN relaxed it there with 4 symmetric ones, and the force that one alone then leaves was taken out of the other two methods' relaxations. Its distances and stretching constants are given for the large supercell in r²SCAN, and for the small one in the other two.", "In each of those, force constants were calculated for the guest and its first neighbours, and for any far-moved or spin-bearing atoms and their neighbours, by moves of ±0.02 Å, with symmetry used for equivalent atoms. In r²SCAN's small supercell that was done for the nearest 17 atoms, out to about the second neighbours, and every method takes the outer ones' part from there. HSE06 and PBEsol take the change from the small supercell to the large one from r²SCAN. Further out, to about 11 Å, the change in the force constants comes from the defect's strain and the pure crystal's third-order constants.", "Each phonon's rate of scattering is the T-matrix's, which holds to all orders for one defect in an endless crystal (after Mingo and others, 2010). It's averaged over the defect's orientations, multiplied by the concentration, and added to the phonon's other rates. A rate that is given for a frequency is a weighted mean over the phonons within about 12% of it, each scaled to it as the fourth power (or within about 20% and as the square, for the pure crystal's). So near a sharp resonance it can be far from the rate at that very frequency. Mass and bonds interfere, so their separate parts don't add up to the whole. A resonance here is a frequency at which one scattering channel's phase shift rises through an odd multiple of π/2, where that channel scatters as strongly as it can. It may be sharp or very broad, and is counted only if the shift goes on by at least 0.1π before it falls back. The shifts are found with the crystal's spectrum smoothed over about 0.2% of its highest frequency, so a resonance that needs a sharper feature of that spectrum, such as a flat band's edge, isn't counted. In 200 tests on coarser grids of frequencies and wavevectors, 96% gave the same result within 3%. In the others the lowest resonance moved by up to 60%, or was found on only one grid.", "The pure crystal was relaxed in each method, at 0 K and with no thermal expansion. HSE06's was relaxed in r²SCAN with the hybrid's change in the forces and stress added, as found in a supercell of 64 atoms.", "Its harmonic force constants come from moving each atom by ±0.02 Å, in r²SCAN in a supercell of 216 atoms. HSE06's and PBEsol's are those, plus the method's own difference from r²SCAN in 64 atoms. Each supercell has one k-point, away from Γ, and a cutoff of 420 eV. The dipoles' long-range part has VASP's Born charges in PBEsol, and the electronic permittivity in r²SCAN from our DFT code. It's multiplied by 0.99 in HSE06 and 0.89 in PBEsol, as fitted to their distant force constants.", "Its third- and fourth-order constants were fitted to the forces in small, randomly shaken supercells, in r²SCAN and in PBEsol. HSE06 has no fit of its own. It takes r²SCAN's, with the third order multiplied by 1.01, the ratio of the two methods' cubic forces in one shaken supercell.", "The conductivity is the lattice's alone, with three-phonon, four-phonon and natural isotope scattering, and is a mean over directions unless one is named. Relaxation times were summed over a mesh of 29,791 wavevectors, except in the three lowest branches, which our own script summed over 6,000 distinct ones that crowd towards Γ. There the three- and four-phonon rates are interpolated, with the three-phonon ones near Γ calculated on meshes two and four times as fine. For longer waves than were calculated, both are taken to fall as the square of the frequency. What the full solution of the Boltzmann equation adds to the relaxation times' result was taken from a mesh of 9,261 wavevectors, and the tunnelling between branches was added."], "known_error": "This method missed our pass mark against measurements at 300 K. For 11 impurities that give few free carriers, r²SCAN's added thermal resistivity is typically off by a factor of 1.6, either way, where the mark was 1.5. The worst three are off by 2.5 to 3, and the conductivity itself typically by 22%. Of 21 pairs of their samples that differ clearly, 15 are in the right order. A twelfth impurity gave no result. It's much worse for dopants that give free carriers. For five in Si, 3C-SiC and GaN, the measured added resistivity is typically four times r²SCAN's, and can be far more, probably because the carriers' own scattering is left out. So these values aren't those of a crystal with that many free carriers. The change in the force constants is cut off beyond the nearest atoms, in every method alike. Against r²SCAN's own forces for a frozen sound wave, on ten dopants, that put the bonds' part of the scattering off by about 10% in the middle of the acoustic band, and by a typical factor of 1.5 (2.7 at worst) at the lowest frequencies tested, either way. Against published calculations of 12 defects, r²SCAN's added resistivity is within 40% for nine. For three shallow dopants it's about two to four times smaller than theirs, which we haven't explained."}, "results": {"r²SCAN": {"mean_conductivity_at_300_K_without_free_carriers_W_per_m_K": {"pure": 99.9, "1e17 per cm³": 99.8, "1e18 per cm³": 98.9, "1e19 per cm³": 91.2, "1e20 per cm³": 61.7, "1e21 per cm³": 26.9}, "defects_per_cm3_that_lower_it_by": {"a tenth": 1.2e+19, "half": 2e+20}, "with_1e20_defects_per_cm3": {"fall_at_300_K_percent": 38, "added_thermal_resistivity_at_300_K_m_K_per_kW": 6.2, "conductivity_at_300_K_with_part_of_the_scattering_W_per_m_K": {"the change of mass alone": 66.7, "the change of the bonds alone": 82.4}, "other_conductivities_W_per_m_K": {"at 200 K": {"pure": 173, "with_defects": 90.3}, "at 400 K": {"pure": 68.4, "with_defects": 47.0}, "at 600 K": {"pure": 39.9, "with_defects": 31.2}, "with boundaries that limit free paths to 20 nm, at 300 K": {"pure": 9.52, "with_defects": 7.98}, "with boundaries that limit free paths to 100 nm, at 300 K": {"pure": 27.6, "with_defects": 19.4}, "with boundaries that limit free paths to 1000 nm, at 300 K": {"pure": 68.7, "with_defects": 41.6}}, "below_which_half_of_the_heat_is_carried_by_relaxation_times_at_300_K": {"frequency_THz": {"pure": 2.5}, "free_path_nm": {"pure": 350}}, "mean_scattering_rates_of_phonons_at_300_K_per_ns": {"0.5 THz": {"by_the_defects": 0.0054, "by_their_mass_alone": 0.005, "by_their_bonds_alone": 0.00043, "in_the_pure_crystal": 1.0}, "1 THz": {"by_the_defects": 0.091, "by_their_mass_alone": 0.084, "by_their_bonds_alone": 0.0086, "in_the_pure_crystal": 3.3}, "1.5 THz": {"by_the_defects": 0.51, "by_their_mass_alone": 0.46, "by_their_bonds_alone": 0.065, "in_the_pure_crystal": 4.8}, "2 THz": {"by_the_defects": 2.1, "by_their_mass_alone": 1.7, "by_their_bonds_alone": 0.4, "in_the_pure_crystal": 7.1}, "3 THz": {"by_the_defects": 22, "by_their_mass_alone": 14, "by_their_bonds_alone": 8.3, "in_the_pure_crystal": 18}, "4 THz": {"by_the_defects": 50, "by_their_mass_alone": 39, "by_their_bonds_alone": 8.9, "in_the_pure_crystal": 54}}}, "lowest_resonance": "none up to 4.5 THz, below which over 90% of the pure crystal's heat is carried", "the_guest's_neighbours": [{"to": "4 Al", "distance_Å": 2.47, "stretching_constant_eV_per_Å2": 2.0}], "As's_neighbours_in_the_pure_crystal": [{"to": "4 Al", "distance_Å": 2.46, "stretching_constant_eV_per_Å2": 5.8}], "principal_stiffnesses_against_moving_that_atom_alone_eV_per_Å2": {"S": [7.0, 7.0, 7.0], "As in the pure crystal": [11.1, 11.1, 11.1]}}, "HSE06": {"mean_conductivity_at_300_K_without_free_carriers_W_per_m_K": {"pure": 99.6, "1e17 per cm³": 99.5, "1e18 per cm³": 98.6, "1e19 per cm³": 91.0, "1e20 per cm³": 61.8, "1e21 per cm³": 26.8}, "defects_per_cm3_that_lower_it_by": {"a tenth": 1.2e+19, "half": 2e+20}, "with_1e20_defects_per_cm3": {"fall_at_300_K_percent": 38, "added_thermal_resistivity_at_300_K_m_K_per_kW": 6.1, "conductivity_at_300_K_with_part_of_the_scattering_W_per_m_K": {"the change of mass alone": 67.0, "the change of the bonds alone": 82.2}, "other_conductivities_W_per_m_K": {"at 200 K": {"pure": 173, "with_defects": 90.8}, "at 400 K": {"pure": 68.3, "with_defects": 47.1}, "at 600 K": {"pure": 40.2, "with_defects": 31.4}, "with boundaries that limit free paths to 20 nm, at 300 K": {"pure": 9.58, "with_defects": 7.99}, "with boundaries that limit free paths to 100 nm, at 300 K": {"pure": 27.6, "with_defects": 19.3}, "with boundaries that limit free paths to 1000 nm, at 300 K": {"pure": 68.2, "with_defects": 41.4}}, "below_which_half_of_the_heat_is_carried_by_relaxation_times_at_300_K": {"frequency_THz": {"pure": 2.5}, "free_path_nm": {"pure": 360}}, "mean_scattering_rates_of_phonons_at_300_K_per_ns": {"0.5 THz": {"by_the_defects": 0.0054, "by_their_mass_alone": 0.0051, "by_their_bonds_alone": 0.0004, "in_the_pure_crystal": 1.1}, "1 THz": {"by_the_defects": 0.091, "by_their_mass_alone": 0.085, "by_their_bonds_alone": 0.0082, "in_the_pure_crystal": 3.3}, "1.5 THz": {"by_the_defects": 0.52, "by_their_mass_alone": 0.46, "by_their_bonds_alone": 0.066, "in_the_pure_crystal": 4.5}, "2 THz": {"by_the_defects": 2.2, "by_their_mass_alone": 1.7, "by_their_bonds_alone": 0.44, "in_the_pure_crystal": 7.2}, "3 THz": {"by_the_defects": 23, "by_their_mass_alone": 14, "by_their_bonds_alone": 9.6, "in_the_pure_crystal": 19}, "4 THz": {"by_the_defects": 50, "by_their_mass_alone": 40, "by_their_bonds_alone": 9.4, "in_the_pure_crystal": 46}}}, "lowest_resonance": "none up to 4.5 THz, below which over 90% of the pure crystal's heat is carried", "the_guest's_neighbours": [{"to": "4 Al", "distance_Å": 2.47, "stretching_constant_eV_per_Å2": 2.1}], "As's_neighbours_in_the_pure_crystal": [{"to": "4 Al", "distance_Å": 2.46, "stretching_constant_eV_per_Å2": 5.9}], "principal_stiffnesses_against_moving_that_atom_alone_eV_per_Å2": {"S": [7.1, 7.1, 7.1], "As in the pure crystal": [11.3, 11.3, 11.3]}}, "PBEsol": {"mean_conductivity_at_300_K_without_free_carriers_W_per_m_K": {"pure": 70.6, "1e17 per cm³": 70.6, "1e18 per cm³": 70.2, "1e19 per cm³": 66.5, "1e20 per cm³": 49.4, "1e21 per cm³": 23.4}, "defects_per_cm3_that_lower_it_by": {"a tenth": 1.9e+19, "half": 3.3e+20}, "with_1e20_defects_per_cm3": {"fall_at_300_K_percent": 30, "added_thermal_resistivity_at_300_K_m_K_per_kW": 6.1, "conductivity_at_300_K_with_part_of_the_scattering_W_per_m_K": {"the change of mass alone": 53.0, "the change of the bonds alone": 61.9}, "other_conductivities_W_per_m_K": {"at 200 K": {"pure": 122, "with_defects": 74.6}, "at 400 K": {"pure": 48.3, "with_defects": 36.7}, "at 600 K": {"pure": 28.2, "with_defects": 23.6}, "with boundaries that limit free paths to 20 nm, at 300 K": {"pure": 8.2, "with_defects": 6.88}, "with boundaries that limit free paths to 100 nm, at 300 K": {"pure": 21.5, "with_defects": 15.6}, "with boundaries that limit free paths to 1000 nm, at 300 K": {"pure": 47.8, "with_defects": 32.2}}, "below_which_half_of_the_heat_is_carried_by_relaxation_times_at_300_K": {"frequency_THz": {"pure": 2.1}, "free_path_nm": {"pure": 310}}, "mean_scattering_rates_of_phonons_at_300_K_per_ns": {"0.5 THz": {"by_the_defects": 0.0067, "by_their_mass_alone": 0.0063, "by_their_bonds_alone": 0.00045, "in_the_pure_crystal": 1.4}, "1 THz": {"by_the_defects": 0.12, "by_their_mass_alone": 0.11, "by_their_bonds_alone": 0.011, "in_the_pure_crystal": 3.4}, "1.5 THz": {"by_the_defects": 0.71, "by_their_mass_alone": 0.62, "by_their_bonds_alone": 0.11, "in_the_pure_crystal": 5.1}, "2 THz": {"by_the_defects": 4.2, "by_their_mass_alone": 2.8, "by_their_bonds_alone": 1.3, "in_the_pure_crystal": 14}, "3 THz": {"by_the_defects": 44, "by_their_mass_alone": 25, "by_their_bonds_alone": 19, "in_the_pure_crystal": 35}, "4 THz": {"by_the_defects": 78, "by_their_mass_alone": 61, "by_their_bonds_alone": 21, "in_the_pure_crystal": 43}}}, "lowest_resonance": {"frequency_THz": 4.0}, "the_guest's_neighbours": [{"to": "4 Al", "distance_Å": 2.47, "stretching_constant_eV_per_Å2": 2.2}], "As's_neighbours_in_the_pure_crystal": [{"to": "4 Al", "distance_Å": 2.46, "stretching_constant_eV_per_Å2": 5.8}], "principal_stiffnesses_against_moving_that_atom_alone_eV_per_Å2": {"S": [6.7, 6.7, 6.7], "As in the pure crystal": [10.4, 10.4, 10.4]}}}, "agreement": "At 300 K, 1e20 of these defects per cm³ lower the mean conductivity by 38% in r²SCAN, 38% in HSE06 and 30% in PBEsol. So the methods agree closely on the added resistivity, whose largest value is 1.02 times the smallest. Beside that of the As that it replaces, the guest's mean stiffness is 37% lower in r²SCAN, 37% lower in HSE06 and 36% lower in PBEsol. In every method the change of mass alone scatters more than that of the bonds. The lowest resonance is at 4.0 THz in PBEsol, but r²SCAN and HSE06 have none in the range that was searched.", "structure": {"host": {"cell_in_Å": {"r²SCAN": {"a": 5.677}, "HSE06": {"a": 5.676}, "PBEsol": {"a": 5.682}}, "sites_in_r²SCAN": [["Al", "4a", 0.0, 0.0, 0.0], ["As", "4c", 0.25, 0.25, 0.25]], "starting_structure": "a measured one from the Crystallography Open Database"}, "the_guest's_place_in_r²SCAN_as_fractions_of_the_cell": [0.25, 0.25, 0.25], "nearby_atoms_in_r²SCAN_in_Å_from_the_guest_with_x_along_a_and_y_in_the_plane_of_a_and_b": [["S", 0.0, 0.0, 0.0], ["Al", -1.43, -1.43, -1.43], ["Al", 1.43, 1.43, -1.43], ["Al", 1.43, -1.43, 1.43], ["Al", -1.43, 1.43, 1.43], ["As", 2.82, 2.82, 0.01], ["As", -2.82, -2.82, 0.01], ["As", -2.82, 0.01, -2.82], ["As", -0.01, 2.82, -2.82], ["As", 2.82, 0.01, 2.82], ["As", -0.01, -2.82, 2.82], ["As", 2.82, -2.82, -0.01], ["As", 0.01, -2.82, -2.82], ["As", 2.82, -0.01, -2.82], ["As", -2.82, 2.82, -0.01], ["As", -2.82, -0.01, 2.82], ["As", 0.01, 2.82, 2.82]]}, "notes": {"on all the methods": ["These values are for this defect alone, spread at random, with no clusters or precipitates. The higher concentrations may be far more than the crystal can dissolve.", "A charged defect comes with free carriers or with other defects that balance its charge, and their own scattering is left out, as is any heat that carriers conduct. For a shallow dopant, the free carriers can scatter more than the dopant does.", "The charge's pull on the ions is included only within the supercell. In 16 tests in r²SCAN, carrying it on to 11 Å by Coulomb's law typically raised the added resistivity by about 10% (from −4 to +21%), so it's probably a little low here, unless other charges screen that pull. The rates at the lowest frequencies typically rose by half, and at most nearly threefold, while some others fell. In 56 more tests it moved the lowest resonance by over 10% in about a tenth, and at most by a factor of two.", "Spin–orbit coupling is left out.", "In r²SCAN, the added resistivity at 1e20 per cm³ changes by 0.69% without the finest mesh of wavevectors, by relaxation times, and by 4.8% if the second neighbours' own force constants come from the strain alone.", "The pure crystal's own force constants and scattering rates were calculated once beforehand, in 100 core-hours, which the runs below leave out.", "VASP prints its BRMIX warning once in a charged cell's first, rough run, since that starts from neutral atoms' density. That one is harmless."]}, "run_times": ["r²SCAN relaxation in VASP, 2 runs (64 to 216 atoms): 365 to 599 s each on 32 vCPUs (Intel Xeon).", "r²SCAN relaxation in VASP (64 atoms): 71 s on 16 vCPUs (AMD EPYC).", "r²SCAN force constants in VASP (64 atoms): 736 s on 16 vCPUs (AMD EPYC).", "the change in the force constants, and the supercell's stability, 4 runs: 2 s each on 4 vCPUs (AMD EPYC, Intel Xeon).", "r²SCAN force constants in VASP, 2 runs (216 atoms): 1,160 to 1,759 s each on 32 vCPUs (AMD EPYC, Intel Xeon).", "the T-matrix, and the Boltzmann equation in phono3py, 3 runs: 270 to 420 s each on 16 vCPUs (AMD EPYC, Intel Xeon).", "the scattering's phase shifts, for any resonances, 3 runs: 97 to 103 s each on 16 vCPUs (AMD EPYC, Intel Xeon).", "HSE06 relaxation in VASP (64 atoms): 428 s on 16 vCPUs (Intel Xeon).", "HSE06 force constants in VASP (64 atoms): 1,233 s on 16 vCPUs (AMD EPYC).", "PBEsol relaxation in VASP (64 atoms): 60 s on 16 vCPUs (Intel Xeon).", "PBEsol force constants in VASP (64 atoms): 194 s on 16 vCPUs (Intel Xeon)."]}